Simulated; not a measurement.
{"formula": "SrYb2SbBr3", "space_group": "P4/mmm", "property": "electric field gradients and quadrupole couplings", "method": {"name": "r²SCAN+rVV10", "program": "dft", "known_error": "In our tests on 74 crystals, 83 quadrupole couplings of various elements lay typically 10% from the measured ones, and within 25% four times in five, though small ones can be far off."}, "notes": ["The gradients are for atoms at rest. Vzz is the tensor's principal value of largest size. A coupling is the size of eQVzz/h, for the isotope's tabulated quadrupole moment Q (Stone, IAEA, INDC(NDS)-0833, 2021). A site's number counts its element's sites in the structure's order.", "Spin–orbit coupling is left out, which can move the gradients at and beside Yb and Sb. In our tests it moved some heavy elements' by next to nothing, and Bi's in Bi₂Se₃ by over half.", "The remaining notes are on the crystal's structure and ground state.", "r²SCAN binds trivalent Yb too weakly, by about 0.6 eV for each Yb atom beyond its usual error, and divalent YbCl₂ by 0.4, in our tests against measurement.", "r²SCAN puts ytterbium's filled 4f states too high, so the real gap may be much wider than r²SCAN's.", "With spin–orbit coupling a gap in r²SCAN+rVV10 is usually too narrow, so it needn't be nearer the real one than the gap without."], "caution": "Some of these results are doubtful; see the notes after them.", "values": {"sites": {"Sr": {"Vzz_1e21_V_per_m2": -8.04, "asymmetry": 0.0, "isotope": "87Sr", "quadrupole_coupling_size_MHz": 59.3, "highest_NQR_line_MHz": 9.88}, "Yb": {"Vzz_1e21_V_per_m2": null}, "Sb": {"Vzz_1e21_V_per_m2": -3.89, "asymmetry": 0.0, "isotope": "121Sb", "quadrupole_coupling_size_MHz": 51.1, "highest_NQR_line_MHz": 15.3}, "Br1": {"Vzz_1e21_V_per_m2": -12.5, "asymmetry": 0.0, "Vzz_axis": "along c", "isotope": "79Br", "quadrupole_coupling_size_MHz": 93.0, "highest_NQR_line_MHz": 46.5}, "Br2": {"Vzz_1e21_V_per_m2": -10.6, "asymmetry": 0.88, "Vzz_axis": "at right angles to c", "isotope": "79Br", "quadrupole_coupling_size_MHz": 78.8, "highest_NQR_line_MHz": 44.2}}}, "structure": {"cell": {"a": 6.088, "c": 6.242}, "sites": [["Sr", "1a", 0, 0, 0], ["Yb", "2e", 0, 0.5, 0.5], ["Sb", "1b", 0, 0, 0.5], ["Br", "1d", 0.5, 0.5, 0.5], ["Br", "2f", 0, 0.5, 0]], "relaxed_in": "r²SCAN+rVV10", "starting_structure": "a calculated one from the Open Quantum Materials Database"}, "ground_state": {"method": "r²SCAN+rVV10", "program": "dft", "energy_above_hull_meV_per_atom": 81, "magnetic_order": "none"}, "notes_on_the_results": {"notes": ["In 10²¹ V/m², Vzz comes out as −23.5 (asymmetry 0.13) at Yb. That isn't given as a value, since the f shell may be partly filled, and this calculation can't be relied on for which of its orbitals are filled.", "By Löwdin's projections, Br1's p orbital along the axis of Vzz holds 1.83 electrons, and the two across it 1.75 each on average; Br2's p orbital along the axis of Vzz holds 1.85 electrons, and the two across it 1.76 each on average. These counts move charge from anions to cations, so they compare only between sites with like neighbours, and to about 0.03 electron. In our tests an imbalance of under 0.2 electron followed the gradient poorly.", "Where the asymmetry is near 1, Vzz's sign and axis say little.", "The remaining notes are on the crystal's structure and ground state.", "Spin–orbit coupling takes the ground state's density of states at the Fermi level from 0.00 to 5.14 per eV per atom."]}, "run_times": {"this_property": ["r²SCAN+rVV10 single point with electric field gradients (7 atoms, 180 k-points): 29 s on 4 vCPUs (Intel Xeon).", "r²SCAN+rVV10 single point (7 atoms, 180 k-points): 39 s on 4 vCPUs (Intel Xeon).", "Together these used 4.5 vCPU-minutes."]}}